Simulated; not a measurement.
{"formula": "YbIn3", "space_group": "Pm-3m", "property": "sound speeds, the Debye temperature, and rough estimates of the thermal conductivity", "method": {"name": "Christoffel's equation for sound, starting from the crystal as relaxed in revTPSS", "program": "VASP 6.6.1", "run_in": "revTPSS", "by_quantity": ["Debye temperature, longitudinal speed of sound, transverse speed of sound: revTPSS, from the elastic constants"], "in_general": "The elastic constants, from strained cells in the ground state's own method, give the speeds and the Debye temperature. Cahill's model gives the conductivity of a glass, and Slack's formula a rough one for the crystal, with no scattering calculated and the anharmonicity guessed from Poisson's ratio. In our test on 51 measured crystals, with r²SCAN's elastic constants, Slack's was typically off by a factor of 2.6, either way. The ground state's own program gives the stresses. Our own scripts fit the elastic constants to them, and apply the published formulas."}, "structure": {"cell": {"a": 4.535}, "sites": [["Yb", "1a", 0, 0, 0], ["In", "3c", 0, 0.5, 0.5]], "relaxed_in": "revTPSS", "starting_structure": "a measured one from the Crystallography Open Database"}, "values": {"longitudinal_sound_speed_of_a_polycrystal_in_km/s": 3.43, "shear_sound_speed_of_a_polycrystal_in_km/s": 2.03, "Debye_mean_of_the_sound_speeds_in_km/s": 2.24, "highest_sound_speed_in_any_direction_in_km/s": 3.54, "lowest_sound_speed_in_any_direction_in_km/s": 1.84, "acoustic_impedance_of_a_polycrystal_in_MRayl": 31.6, "Debye_temperature_from_the_elastic_constants_in_K": 234, "least_lattice_thermal_conductivity_at_300_K_by_Cahill's_model_in_W/(m_K)": 0.49, "lattice_thermal_conductivity_at_300_K_by_Slack's_formula_in_W/(m_K)": null}, "notes_on_the_results": {"notes": ["Sound, from the elastic constants by VASP's revTPSS: in a polycrystal 3.43 km/s lengthwise and 2.03 in shear, from a bulk modulus of 57.5 GPa, a shear modulus of 38.0 GPa and a density of 9.22 g/cm³. Its acoustic impedance is 31.6 MRayl.", "The three waves' speeds in km/s are 3.28, 2.17 and 2.17 along a. Over all directions they range from 1.84 to 3.54.", "Debye temperature: 234 K, from a mean speed of 2.24 km/s, which is over the single crystal's directions and weights the slowest waves most.", "Cahill's model gives 0.49 W/(m K) at 300 K for the conductivity that its lattice would have as a glass, which is roughly the least that it could have.", "In revTPSS it is a metal, whose electrons carry and scatter heat, so Slack's estimate is left out."]}, "run_times": {"this_calculation": ["The learned potential PET-OMat, finite-difference Hessian to precondition DFT's relaxation, 2 runs (4 atoms): 1 s each on 4 vCPUs (Intel Xeon).", "VASP, revTPSS relaxation in a fixed cell for the elastic constants, 2 runs (4 atoms, 16×16×16 k-mesh, 1 step): 15 to 20 min each on 32 vCPUs (AMD EPYC).", "Together these used 18 vCPU-hours."]}}